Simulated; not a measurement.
{"formula": "La3Bi2Se", "space_group": "P-3m1", "property": "plasma frequency and Fermi velocity", "method": {"name": "r²SCAN+rVV10", "program": "The DFT code and BoltzTraP2 26.3.1", "known_error": "In our tests on 28 metals, its plasma frequencies missed the measured ones by 13% in the median and were mostly too high, most of all in the magnets Fe and FeSn, at 1.7 and 2.6 times the measured."}, "notes": ["BoltzTraP2 interpolated the bands from 303 irreducible k-points. The sums over the Fermi surface are at 300 K, without spin–orbit coupling. The plasma frequency is Drude's, unscreened. All electrons are taken to have one mean free path λ, which isn't calculated. Correlations that make electrons heavier are left out."], "structure": {"cell": {"a": 4.565, "c": 11.129}, "sites": [["La", "1a", 0, 0, 0], ["La", "2d", "1/3", "2/3", 0.3482], ["Bi", "2d", "1/3", "2/3", 0.8245], ["Se", "1b", 0, 0, 0.5]], "relaxed_in": "r²SCAN+rVV10", "starting_structure": "a calculated one from the Open Quantum Materials Database"}, "values": {"plasma_frequency_eV": 2.8, "rms_fermi_velocity_1e5_m_per_s": 5.29, "resistivity_times_mean_free_path_1e-16_ohm_m2": 33.9, "lowest_plasma_frequency_eV": 2.15, "highest_plasma_frequency_eV": 3.07, "resistivity_times_mean_free_path_along_best_axis_1e-16_ohm_m2": 28.4, "resistivity_times_mean_free_path_along_worst_axis_1e-16_ohm_m2": 55.4}, "ground_state": {"method": "r²SCAN+rVV10", "program": "dft", "energy_above_hull_meV_per_atom": 16, "magnetic_order": "none"}, "notes_on_the_results": {"notes": ["The plasma frequency is 3.07 eV in the ab plane and 2.15 along c, with a root mean square of 2.80. On their own k-mesh, these sums have 0.36 states per eV and atom at the Fermi level.", "The resistivity times λ is 28.4 × 10⁻¹⁶ Ω m² in the ab plane and 55.4 along c, with a harmonic mean of 33.9."]}, "run_times": {"this_property": ["r²SCAN+rVV10 single point with band energies (6 atoms, 243 k-points, bands at 54 k-points): 17 s on 4 vCPUs (AMD EPYC).", "r²SCAN+rVV10 single point with band energies, 4 runs (6 atoms, 243 k-points): from 8 s (bands at 119 k-points) to 14 s (bands at 320 k-points) on 16 vCPUs (AMD EPYC), summing to 42 s.", "BoltzTraP2, band interpolation and Boltzmann transport, 3 runs (6 atoms, 2 bands): from 3 s (54 irreducible k-points) to 3 s (303 irreducible k-points) on 4 vCPUs (Intel Xeon), summing to 9 s.", "Together these used 13 vCPU-minutes."]}}